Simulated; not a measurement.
{"formula": "La4SnBi2", "space_group": "I-42d", "property": "magnetic ordering temperature, exchange couplings and magnons", "method": {"name": "r²SCAN linear response, with a classical Monte Carlo", "program": "The DFT code and UppASD 6.0.2"}, "notes": ["The spins are turned slightly, with all the electrons free to relax, and the energy is mapped on E = −Σ J e·e over pairs of unit vectors, so a positive J favours parallel spins.", "The Curie–Weiss temperature is much rougher than an ordering temperature, and can have the wrong sign where couplings compete.", "A coupling's neighbours are the number of such pairs that an atom of its first site has, on average.", "The values leave out spin–orbit coupling."], "caution": "Some of these results are doubtful; see the notes after them.", "structure": {"cell": {"a": 9.815, "c": 9.87}, "sites": [["La", "16e", 0.069, 0.1826, 0.3006], ["Sn", "4a", 0, 0, 0], ["Bi", "8d", 0.3783, 0.25, 0.125]], "relaxed_in": "r²SCAN+rVV10", "starting_structure": "a calculated one from the Materials Project"}, "values": {"curie_temperature_K": 191, "mean_field_temperature_K": 259, "curie_weiss_temperature_K": 259, "model_keeps_the_order": true, "magnon_bandwidth_meV": 442, "mean_spins_with_what_they_induce_μB": {"La": 0.45}, "chief_couplings": [{"pair": "La–La", "distance_Å": 3.71, "neighbours": 1, "J_meV": 10.4}, {"pair": "La–La", "distance_Å": 3.84, "neighbours": 1, "J_meV": 11.9}, {"pair": "La–La", "distance_Å": 3.84, "neighbours": 1, "J_meV": 7.2}, {"pair": "La–La", "distance_Å": 4.26, "neighbours": 2, "J_meV": 3.7}, {"pair": "La–La", "distance_Å": 4.62, "neighbours": 2, "J_meV": 3.8}, {"pair": "La–La", "distance_Å": 4.66, "neighbours": 2, "J_meV": 4.1}, {"pair": "La–La", "distance_Å": 4.78, "neighbours": 2, "J_meV": 2.6}]}, "ground_state": {"method": "r²SCAN+rVV10", "program": "dft", "energy_above_hull_meV_per_atom": 7, "magnetic_order": "ferromagnetic"}, "notes_on_the_results": {"notes": ["No d or f shell in it has a moment of over 0.25 μB, so the model takes the atoms with the largest moments for its spins. Such moments needn't act as rigid spins, so its temperatures may be far off.", "In this calculation it is a metal.", "All of one atom's couplings add up to: La +66.9 meV. The model fades them out between 12 and 24 Å, and each sum is of the faded ones, though the chief couplings are given whole.", "In the model this order is stable against every small turn, so no spiral, canting or other order lies lower.", "Moments this small change their size as they turn, which the model leaves out, so the temperatures may be wrong by a factor of two or more.", "The magnons are from linear spin-wave theory without anisotropy, and the stiffness D of ħω = Dq² is 338 meV Å², the geometric mean of three principal values that run from 220 to 760. That is an exchange stiffness A of 1.0 pJ/m. But the long waves depend too much on distant couplings for that to be given as a value. The higher magnons would be broadened by the electrons' spin flips. The model holds these small moments at a fixed size, so its magnons may be far off.", "The response is on a k-mesh of 216 points, with a smearing of 0.1 eV.", "A metal's distant couplings converge slowly. In our test on 142 metals of up to 16 atoms, by the force theorem, a k-mesh 1.5 times as fine, with the couplings faded out by 36 Å, changed the mean-field temperature by a median 1%. It changed those stiffnesses and magnon speeds that we would give as values by a median 3%, and one in ten by over 14%, and it reversed the order's stability against small turns in 9 of the metals.", "The remaining notes are on the crystal's structure and ground state.", "DFT often gives a metal weak moments that the real one lacks, so this one's may not be real."]}, "run_times": {"this_property": ["r²SCAN single point (14 atoms, 32 k-points, spin-polarised, light settings): 33 s on 4 vCPUs (AMD EPYC).", "r²SCAN single point with exchange couplings (14 atoms, 6×6×6 k-mesh, spin-polarised): 6.4 min on 60 vCPUs (Intel Xeon).", "UppASD, classical Heisenberg Monte Carlo temperature scan with the model's ground state and spin waves (8 spins and 3,808 couplings per cell, supercells of some thousands of spins): 5.8 min on 2 vCPUs (AMD EPYC).", "Together these used 6.7 vCPU-hours."]}}